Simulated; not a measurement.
{"title": "Selective deposition: binding and first reactions of MoO₂Br₂ [dibromodioxomolybdenum] on amorphous TiO₂ with 4.1 OH per nm²", "notation": "A star marks what is bound to the surface.", "series": [{"series": "Selective deposition: MoO₂Br₂ [dibromodioxomolybdenum] on each surface", "what_changes": "the surface"}, {"series": "Selective deposition: each precursor on amorphous TiO₂ with 4.1 OH per nm²", "what_changes": "the precursor"}], "method": {"slab": "The slab is a free film of fixed area, which a learned potential quenched from the melt and r²SCAN+rVV10 relaxed. Its lower part is held, and its back is bare. r²SCAN+rVV10 chose the places of three split water molecules on top, and found none of the potential's annealed forms lower. For this record DFT relaxed all but the 47 held atoms of the slab's 117 (Ti₃₆H₆O₇₅), in a periodic cell of 13.00 by 13.00 Å at 120° (1.46 nm²) that is 30 Å high.", "dft": "Plane-wave PAW DFT, with a cutoff of 540 eV (around which the plane waves fade out), the Γ point alone, Gaussian smearing of 0.01 eV and a dipole correction. Each gas is one molecule in a box, at the same cutoff. Structures were converged on r²SCAN+rVV10's own forces, to 0.03 eV/Å unless a doubt says otherwise, by our optimiser, in which a learned potential only chooses the next point. Each energy is then a single point with a search for lower electronic states, magnetic ones included. The values in HSE06-D3(BJ), optB88-vdW, rev-vdW-DF2 and ωB97M-V are such single points on r²SCAN+rVV10's structures, and not those methods' own minima or saddles.", "search_for_poses": "Poses of the whole molecule were proposed by the learned potential PET-MAD-S 1.6.0 and another learned potential, from 208 starts and by brief heating. DFT relaxed 6 of the lowest. The bound state is the lowest that stayed whole, of those and of the reactions' own starts, and a lower one may exist.", "search_for_reactions": "The sorts of reaction were chosen by rule, from the molecule's groups and the face's sites. Each was searched with the potential PET-MAD (PET-MAD-S 1.6, learned from r²SCAN without spin), with D3(BJ) added, from many docked starts at a few sites of each kind and from the lowest poses, by climbing from half-made bonds and by driving them. A second search with a learned potential proposed further paths. DFT followed the likeliest paths of the likeliest sorts, going by their tops and by how firmly their products are held. A product is its own path's, and a lower one may lie at another site. A saddle has a negative curvature in DFT, and was followed down on both sides. No barrier was searched for between the gas, the bound state and a path's own start. A lower path, or another reaction altogether, may exist.", "warnings": "The optimiser's points go through the program's interface for dynamics, which can warn of a trajectory's energy whenever the search jumps to an unrelated structure. A real change of electronic state at a given structure shows against its single point, and is then listed as a doubt.", "states": "All of these are r²SCAN+rVV10's, unless a key names another method. An atom's number is its place in the cell, and a bonded neighbour is any atom within about 1.3 times the sum of the covalent radii, which at a saddle can be a mere contact. Energies count from the surface before the step, with any arriving gas far away. An imaginary wavenumber is from DFT's curvature along a direction that the optimiser's model gave, so its size is a lower limit. A slab's gap and edges are those of the whole thin slab at its k-points, surface states and underside included, so they aren't the material's own. Where a molecule has no bound empty level, its LUMO is a state of its box. The dipole is the whole cell's, and is positive where its positive end is on top. Lists of vibrations hold the other atoms still, and so can give a smaller imaginary one. Positions are those of the molecule and the atoms that hold it, with the vacuum along +z."}, "known_errors": ["This method's transition states missed our check against measurements: r²SCAN+rVV10 put 18 of 19, mostly of small molecules on silicon and metals, lower against the gas than experiments do, and was off by 0.38 eV on average (76% of their mean size, or 3.7 decades in a rate at 250 °C), and rev-vdW-DF2 by 0.30 eV (59%). A second check judged r²SCAN+rVV10's mean errors by pass marks that we fixed beforehand. Its measurements are mostly of small molecules, and its desorptions mostly of weakly bound ones, near 200 K. The 55 free-energy barriers to desorption from metals were 22% off, mostly too high, which passes, but is no better than guessing one value for all (rev-vdW-DF2 was 30% off, mostly too low, and misses). Without Au and Ag r²SCAN+rVV10's error is 32%, which would miss. The 31 on bare oxides and graphite were 18% off, which passes (rev-vdW-DF2 was 29% off, and misses). The 20 prefactors of desorption were 1.5 decades off, mostly too high, which only just passes, but is no better than guessing one value for all. The 16 free-energy barriers to a first reaction on metals were 26% off, mostly too low, which misses (rev-vdW-DF2 was 26% off, mostly too low, and misses). The 14 free-energy barriers to a layer's decomposition on metals were 51% off, mostly too high, which misses, and is no better than guessing one value for all (rev-vdW-DF2 was 50% off, and misses). The worst was four times too high, in a perfect layer that left its fragments no free site, and 3 more layers gave no value. The 10 chances that a precursor reacts at a collision were 4.2 decades off, too high in 8, which misses, and is no better than guessing one value for all (rev-vdW-DF2 was 4.0 decades off, too high in 8, and misses). About half of those references are our estimates from the dose that saturates a face, whereas the calculation is for its best site. The 12 chances that H₂ or CH₄ reacts at a collision with a metal were 1.6 decades off, too high in 12, which passes (rev-vdW-DF2 was 1.0 decades off, too high in 10, and passes). The 43 full layers' densities were 27% off, which misses. On metals the outcome was right for 42 of 43 molecules that react on heating, and 18 of 27 that leave whole, which misses. Another 5 of its slowest cases hadn't ended. No rate was checked for a precursor of Mo, Ru or Hf, on a native oxide, or for any precursor on a layer.", "In r²SCAN+rVV10, 39 bound states moved by 0.02 eV on average (1% of the binding), and by 0.2 eV at most. The tops of 34 fastest reactions moved by 0.11 eV (11% of the barrier): four were lower by 0.1 to 0.5 eV, and three were higher, the worst by 0.8 and 1.2 eV. Once a slower reaction's top fell by 0.5 eV, which made it the fastest. Both searches share their potentials and their rules for sites, so they can miss the same path.", "Outside the rates, energies are electronic ones, extrapolated to no smearing, with no zero-point, thermal or entropy terms and no spin–orbit coupling. They hold for this slab and coverage, and the slab's size wasn't varied for this case.", "The face is one ideal slab, without steps, defects or impurities other than any that its description names, and it carries one such molecule in each cell.", "These are calculated steps on ideal slabs, and no forecast of whether or where a film grows, even where the methods agree. A rule that we built on such steps called 22 of 50 published cases of selective deposition rightly (44%), where always saying “no selectivity” gets 25."], "doubts": ["Some of these results are doubtful; see the notes after them."], "binding": {"value": {"quantity": "adsorption energy, which is negative where it binds. With its sign turned it's the barrier to desorption, if none lies in the way of adsorption", "eV": {"r²SCAN+rVV10": -1.4, "HSE06-D3(BJ)": -1.32, "optB88-vdW": -1.2, "rev-vdW-DF2": -1.0, "ωB97M-V": -1.38}, "agreement": "The slab's 5 methods with dispersion agree on the sign, and span 0.40 eV, or 29% of r²SCAN+rVV10's value."}, "relaxed_poses_above_the_lowest_in_r²SCAN+rVV10_eV": "0.00, 0.07, 0.13, 0.15, 0.15, 0.15. These are the relaxations' own energies, before any search for a lower magnetic state.", "held_by": "2 bonds between its Mo and the face's O, 1 bond between its O and the face's Ti, 1 bond between its Br and the face's Ti and 1 hydrogen bond between its O and the face's H", "shortest_distances_Å": {"its Mo to the face's O": 2.16, "its O to the face's Ti": 2.2, "its Br to the face's Ti": 3.09}, "its_most_stretched_bond": "Mo–Br, by 10%", "states": {"the surface alone": {"bonded_neighbours_Å": {"Ti28": "O89 1.78, O38 1.84, O14 1.85, O102 2.05, O112 2.06", "O109": "H110 0.97, Ti67 1.80"}, "bader_charges_e": {"Ti28": 2.32, "O109": -1.14}, "gap_eV": {"r²SCAN+rVV10": 3.22, "HSE06-D3(BJ)": 4.4}, "band_edges_from_the_vacuum_eV": {"r²SCAN+rVV10": {"highest_filled": -7.82, "lowest_empty": -4.6}, "HSE06-D3(BJ)": {"highest_filled": -8.55, "lowest_empty": -4.15}}, "dipole_e_Å": 0.3}, "the free molecule": {"bonded_neighbours_Å": {"Mo118": "O120 1.68, O119 1.68, Br121 2.39, Br122 2.39", "O119": "Mo118 1.68"}, "bader_charges_e": {"Mo118": 2.33, "O119": -0.75}, "homo_lumo_gap_eV": {"r²SCAN+rVV10": 3.8, "HSE06-D3(BJ)": 4.56}}, "the bound molecule": {"bonded_neighbours_Å": {"Ti28": "O89 1.74, O14 1.89, O38 1.96, O102 2.06, O112 2.11, O119 2.20", "O109": "H110 0.96, Ti67 1.97, Mo118 2.16", "Mo118": "O120 1.67, O119 1.75, O109 2.16, O38 2.28, Br122 2.47, Br121 2.63", "O119": "Mo118 1.75, Ti28 2.20"}, "bader_charges_e": {"Ti28": 2.33, "O109": -1.23, "Mo118": 2.51, "O119": -0.92, "sum over the atoms from the gas": -0.1}, "gap_eV": {"r²SCAN+rVV10": 2.55, "HSE06-D3(BJ)": 3.44}, "dipole_e_Å": 0.07}}, "vibrations": {"method": "r²SCAN+rVV10, harmonic, with imaginary wavenumbers written as negative", "moving_atoms": "H2Br2MoO4", "zero_point_energy_less_the_reactants_eV": 0.05, "wavenumbers_per_cm": [3791, 3631, 1024, 862, 805, 669, 547, 510, 445, 413, 396, 389, 336, 317, 289, 251, 230, 215, 190, 174, 140, 107, 80, 70, 56, 42, 33]}, "positions_Å": "O14 3.52 10.51 14.07; Ti28 2.67 10.04 15.70; O38 4.01 8.73 16.28; Ti67 5.09 7.28 15.97; O89 1.42 9.00 15.10; Ti100 -0.33 8.24 15.31; O102 1.35 11.62 15.59; O109 4.55 6.73 17.79; H110 4.35 5.80 17.97; O112 3.35 11.71 16.79; Mo118 3.07 8.22 18.29; O119 2.02 9.50 17.73; O120 2.46 7.70 19.75; Br121 1.59 6.48 16.98; Br122 4.99 9.50 19.16"}, "reactions": [{"sort": "exchange of its Br with the face's O–H", "equation": "O–H* + MoO₂Br₂ → O–MoO₂Br* + HBr", "reacting_bonds": {"where_the_path's_search_began": "at an O atom bonded to two Ti, with the proton of a neighbour, an OH bonded to two Ti", "bonds_to_form": ["H117–Br121", "Mo118–O71"], "bonds_to_break": ["O50–H117"], "bonds_free_to_break_or_stay": ["Mo118–Br121"]}, "outcome": "One saddle was found on the path. Another proposed path has a saddle 0.14 eV lower in r²SCAN+rVV10, but was passed over, as its product was poorer or its other stages higher or not found.", "doubts": ["Some of these results are doubtful; see the notes after them."], "values": [{"quantity": "barrier, from the bound molecule to the highest saddle", "eV": {"r²SCAN+rVV10": 0.58, "HSE06-D3(BJ)": 0.25, "optB88-vdW": 0.46, "rev-vdW-DF2": 0.43, "ωB97M-V": 0.61}, "agreement": "The slab's 5 methods with dispersion span 0.36 eV, or 62% of r²SCAN+rVV10's value."}, {"quantity": "energy of the highest saddle, from the reactants apart", "eV": {"r²SCAN+rVV10": -0.82, "HSE06-D3(BJ)": -1.07, "optB88-vdW": -0.74, "rev-vdW-DF2": -0.57, "ωB97M-V": -0.77}, "agreement": "The slab's 5 methods with dispersion agree on the sign, and span 0.50 eV, or 61% of r²SCAN+rVV10's value."}, {"quantity": "reaction energy with all the products on the surface, from the reactants apart", "eV": {"r²SCAN+rVV10": -0.98, "HSE06-D3(BJ)": -1.26, "optB88-vdW": -0.96, "rev-vdW-DF2": -0.76, "ωB97M-V": -1.07}, "agreement": "The slab's 5 methods with dispersion agree on the sign, and span 0.50 eV, or 51% of r²SCAN+rVV10's value."}, {"quantity": "reaction energy with the by-product in the gas, from the reactants apart", "eV": {"r²SCAN+rVV10": -0.51, "HSE06-D3(BJ)": -0.76, "optB88-vdW": -0.47, "rev-vdW-DF2": -0.38, "ωB97M-V": -0.6}, "agreement": "The slab's 5 methods with dispersion agree on the sign, and span 0.38 eV, or 75% of r²SCAN+rVV10's value."}, {"quantity": "desorption energy of the by-product, which includes the surface's relaxation afterwards, with no barrier searched for", "eV": {"r²SCAN+rVV10": 0.47, "HSE06-D3(BJ)": 0.51, "optB88-vdW": 0.49, "rev-vdW-DF2": 0.38, "ωB97M-V": 0.46}, "agreement": "The slab's 5 methods with dispersion agree on the sign, and span 0.13 eV, or 28% of r²SCAN+rVV10's value."}], "notes": ["HSE06-D3(BJ)'s values are less sure, since the program warned of the path's start (dispersion reference change)."], "states": [{"state": "the path's start", "is": "a minimum", "energy_eV": -1.31, "lengths_Å": {"H117–Br121": 2.6, "Mo118–O71": 2.04, "O50–H117": 0.97, "Mo118–Br121": 3.06}, "bonded_neighbours_Å": {"O50": "H117 0.97, Ti55 1.91, Ti100 2.08", "O71": "Ti43 1.79, Ti100 2.11, Mo118 2.04", "H117": "O50 0.97", "Mo118": "O119 1.68, O120 1.68, O71 2.04, O115 2.27, Br122 2.45, Br121 3.06", "Br121": "Ti100 2.63, Mo118 3.06"}, "bader_charges_e": {"O50": -1.23, "O71": -1.17, "H117": 0.62, "Mo118": 2.54, "Br121": -0.61, "sum over the atoms from the gas": -0.06}, "gap_eV": {"r²SCAN+rVV10": 2.18, "HSE06-D3(BJ)": 3.15}, "dipole_e_Å": -0.14, "other_bonds_since_the_reactants": "Ti100–Br121 and O115–Mo118 formed"}, {"state": "the saddle", "is": "a saddle", "energy_eV": -0.82, "lengths_Å": {"H117–Br121": 1.56, "Mo118–O71": 2.04, "O50–H117": 1.44, "Mo118–Br121": 3.53}, "angles_deg": {"O50–H117–Br121": 156, "Mo118–Br121–H117": 97, "Br121–Mo118–O71": 68}, "imaginary_wavenumber_per_cm": 306, "bonded_neighbours_Å": {"O50": "Ti55 1.82, Ti100 1.93", "O71": "Ti43 1.82, Ti100 2.08, Mo118 2.04", "H117": "Br121 1.56", "Mo118": "O119 1.68, O120 1.69, O71 2.04, O115 2.15, Br122 2.45", "Br121": "H117 1.56, Ti100 3.07"}, "bader_charges_e": {"O50": -1.14, "O71": -1.18, "H117": 0.36, "Mo118": 2.56, "Br121": -0.39}, "gap_eV": {"r²SCAN+rVV10": 2.88, "HSE06-D3(BJ)": 3.87}, "dipole_e_Å": 0.04, "other_bonds_since_the_reactants": "Ti100–Br121 and O115–Mo118 formed"}, {"state": "the path's end", "is": "a minimum", "energy_eV": -0.98, "lengths_Å": {"H117–Br121": 1.44, "Mo118–O71": 2.05, "O50–H117": 2.91, "Mo118–Br121": 3.58}, "bonded_neighbours_Å": {"O50": "Ti55 1.77, Ti100 1.86", "O71": "Ti43 1.82, Ti100 2.08, Mo118 2.05", "H117": "Br121 1.44", "Mo118": "O119 1.68, O120 1.69, O71 2.05, O115 2.12, Br122 2.45", "Br121": "H117 1.44"}, "bader_charges_e": {"O50": -1.1, "O71": -1.18, "H117": 0.22, "Mo118": 2.56, "Br121": -0.19}, "gap_eV": {"r²SCAN+rVV10": 3.03, "HSE06-D3(BJ)": 4.01}, "dipole_e_Å": 0.13, "other_bonds_since_the_reactants": "O115–Mo118 formed"}, {"state": "the surface after the step", "is": "a minimum", "lengths_Å": {"Mo118–O71": 2.05}, "bonded_neighbours_Å": {"O50": "Ti100 1.80, Ti55 1.80", "O71": "Ti43 1.83, Ti100 2.08, Mo118 2.05", "Mo118": "O119 1.68, O120 1.69, O71 2.05, O115 2.09, Br122 2.45"}, "bader_charges_e": {"O50": -1.08, "O71": -1.18, "Mo118": 2.57}, "gap_eV": {"r²SCAN+rVV10": 3.11, "HSE06-D3(BJ)": 4.11}, "band_edges_from_the_vacuum_eV": {"r²SCAN+rVV10": {"highest_filled": -7.86, "lowest_empty": -4.75}, "HSE06-D3(BJ)": {"highest_filled": -8.42, "lowest_empty": -4.31}}, "dipole_e_Å": 0.17, "other_bonds_since_the_reactants": "O115–Mo118 formed"}, {"state": "the leaving gas", "is": "a molecule of HBr", "lengths_Å": {"H117–Br121": 1.42}, "bonded_neighbours_Å": {"H117": "Br121 1.42", "Br121": "H117 1.42"}, "bader_charges_e": {"H117": 0.13, "Br121": -0.13}, "homo_lumo_gap_eV": {"r²SCAN+rVV10": 6.8, "HSE06-D3(BJ)": 7.32}}], "vibrations_at_its_top": {"method": "r²SCAN+rVV10, harmonic, with imaginary wavenumbers written as negative", "moving_atoms": "H2Br2MoO5", "zero_point_energy_less_the_reactants_eV": -0.09, "wavenumbers_per_cm": [3806, 1295, 1018, 978, 843, 795, 706, 676, 601, 549, 514, 452, 444, 361, 321, 297, 290, 221, 193, 177, 160, 133, 116, 83, 69, 54, 37, 37, 13, -237]}, "positions_Å": {"the saddle": "Ti43 -2.99 6.44 14.36; O50 0.63 6.97 13.89; Ti55 1.51 7.27 12.32; O71 -1.73 6.88 15.60; Ti100 -0.15 8.17 15.19; O115 -0.73 8.42 17.08; H117 1.09 6.17 14.99; Mo118 -1.89 6.70 17.62; O119 -3.48 7.22 17.85; O120 -1.95 5.01 17.57; Br121 1.33 5.81 16.49; Br122 -0.80 7.04 19.79", "the surface after the step": "Ti43 -2.99 6.45 14.37; O50 0.60 6.96 13.82; Ti55 1.53 7.27 12.30; O71 -1.73 6.92 15.61; Ti100 -0.06 8.05 15.10; O115 -0.03 7.52 17.05; Mo118 -1.66 6.32 17.57; O119 -3.17 6.92 17.98; O120 -1.82 4.68 17.22; Br122 -0.51 6.26 19.73"}, "notes_on_the_results": {"doubts": ["At the path's start Mo118–Br121 parted already. No saddle was located for that, and one may lie higher."]}}, {"sort": "scission of its Mo–Br bond", "equation": "MoO₂Br₂ → MoO₂Br* + Br*", "reacting_bonds": {"where_the_path's_search_began": "with the molecule's Mo brought to an O atom bonded to two Ti, and its Br to a Ti atom bonded to five O, across the bond between those", "bonds_to_form": ["Mo118–O71", "Br122–Ti100"], "bonds_to_break": ["Mo118–Br122"], "bonds_free_to_break_or_stay": ["O71–Ti100"]}, "outcome": "One saddle was found on the path.", "doubts": ["Some of these results are doubtful; see the notes after them."], "values": [{"quantity": "barrier, from the bound molecule to the highest saddle", "eV": {"r²SCAN+rVV10": 0.4, "HSE06-D3(BJ)": 0.04, "optB88-vdW": 0.31, "rev-vdW-DF2": 0.31, "ωB97M-V": 0.37}, "agreement": "The slab's 5 methods with dispersion span 0.36 eV, or 90% of r²SCAN+rVV10's value."}, {"quantity": "energy of the highest saddle, from the reactants apart", "eV": {"r²SCAN+rVV10": -1.0, "HSE06-D3(BJ)": -1.28, "optB88-vdW": -0.9, "rev-vdW-DF2": -0.69, "ωB97M-V": -1.01}, "agreement": "The slab's 5 methods with dispersion agree on the sign, and span 0.59 eV, or 59% of r²SCAN+rVV10's value."}, {"quantity": "reaction energy with all the products on the surface, from the reactants apart", "eV": {"r²SCAN+rVV10": -1.14, "HSE06-D3(BJ)": -1.47, "optB88-vdW": -1.03, "rev-vdW-DF2": -0.81, "ωB97M-V": -1.2}, "agreement": "The slab's 5 methods with dispersion agree on the sign, and span 0.66 eV, or 58% of r²SCAN+rVV10's value."}], "notes": ["HSE06-D3(BJ)'s values are less sure, since the program warned of the path's start (dispersion reference change)."], "states": [{"state": "the saddle", "is": "a saddle", "energy_eV": -1.0, "lengths_Å": {"Mo118–O71": 2.05, "Br122–Ti100": 2.57, "Mo118–Br122": 3.58, "O71–Ti100": 2.13}, "angles_deg": {"Br122–Mo118–O71": 59, "Ti100–O71–Mo118": 105, "Mo118–Br122–Ti100": 63, "O71–Ti100–Br122": 82}, "imaginary_wavenumber_per_cm": 34, "bonded_neighbours_Å": {"O71": "Ti43 1.81, Ti100 2.13, Mo118 2.05", "Ti100": "O89 1.78, O11 1.87, O115 1.94, O50 2.09, O71 2.13, Br122 2.57", "Mo118": "O119 1.68, O120 1.69, O71 2.05, O115 2.22, Br121 2.41", "Br122": "Ti100 2.57"}, "bader_charges_e": {"O71": -1.18, "Ti100": 2.3, "Mo118": 2.54, "Br122": -0.6, "sum over the atoms from the gas": -0.01}, "gap_eV": {"r²SCAN+rVV10": 2.21, "HSE06-D3(BJ)": 3.15}, "dipole_e_Å": -0.06, "other_bonds_since_the_reactants": "O115–Mo118 formed"}, {"state": "the path's end", "is": "a minimum", "energy_eV": -1.14, "lengths_Å": {"Mo118–O71": 2.01, "Br122–Ti100": 2.5, "Mo118–Br122": 4.15, "O71–Ti100": 2.17}, "bonded_neighbours_Å": {"O71": "Ti43 1.84, Ti100 2.17, Mo118 2.01", "Ti100": "O89 1.77, O11 1.91, O115 1.93, O50 2.10, O71 2.17, Br122 2.50", "Mo118": "O119 1.67, O120 1.69, O71 2.01, O115 2.20, Br121 2.46", "Br122": "Ti100 2.50"}, "bader_charges_e": {"O71": -1.17, "Ti100": 2.29, "Mo118": 2.56, "Br122": -0.58, "sum over the atoms from the gas": -0.02}, "gap_eV": {"r²SCAN+rVV10": 2.21, "HSE06-D3(BJ)": 3.17}, "dipole_e_Å": -0.04, "other_bonds_since_the_reactants": "O115–Mo118 formed"}], "notes_on_the_results": {"doubts": ["At the saddle none of the step's own bonds is clearly forming or breaking: each is either well beyond a bond's length or little changed by the unstable mode, in which O120 moves most. So it's either a very loose saddle or that of another motion on the way, such as a group's turning. Values that rest on it are this path's, and a better path may lie lower."]}}, {"sort": "addition of the face's O–H to its oxo ligand", "equation": "O–H* + MoO₂Br₂ → O–MoOBr₂(OH)*", "outcome": "The path that DFT followed, whose products are given, has its saddle 0.17 eV higher in r²SCAN+rVV10. Another proposed top converged to a lower conformer of that saddle, at the same site or an equivalent one. It wasn't followed down, and is given as an approximate top.", "doubts": ["Some of these results are doubtful; see the notes after them."], "values": [{"quantity": "barrier, from the bound molecule to the approximate top", "eV": {"r²SCAN+rVV10": 1.0, "HSE06-D3(BJ)": 0.8, "optB88-vdW": 0.88, "rev-vdW-DF2": 0.83, "ωB97M-V": 1.15}, "agreement": "The slab's 5 methods with dispersion span 0.35 eV, or 35% of r²SCAN+rVV10's value."}, {"quantity": "energy of the approximate top, from the reactants apart", "eV": {"r²SCAN+rVV10": -0.4, "HSE06-D3(BJ)": -0.53, "optB88-vdW": -0.32, "rev-vdW-DF2": -0.17, "ωB97M-V": -0.23}, "agreement": "The slab's 5 methods with dispersion agree on the sign, and span 0.36 eV, or 90% of r²SCAN+rVV10's value."}, {"quantity": "reaction energy with all the products on the surface, from the reactants apart", "eV": {"r²SCAN+rVV10": -1.22, "HSE06-D3(BJ)": -1.34, "optB88-vdW": -1.11, "rev-vdW-DF2": -0.93, "ωB97M-V": -1.15}, "agreement": "The slab's 5 methods with dispersion agree on the sign, and span 0.41 eV, or 34% of r²SCAN+rVV10's value."}], "notes": ["HSE06-D3(BJ)'s values are less sure, since the program warned of the path's start and the path's end (dispersion reference change)."], "states": [{"state": "the approximate top", "lengths_Å": {"H116–O119": 1.15, "Mo118–O115": 2.36, "O115–H116": 1.31}, "bonded_neighbours_Å": {"O115": "Ti100 1.76, Mo118 2.36", "H116": "O119 1.15, Mo118 2.11", "Mo118": "O120 1.67, O119 1.79, O71 1.99, O115 2.36, H116 2.11, Br121 2.42, Br122 2.71", "O119": "H116 1.15, Mo118 1.79"}, "bader_charges_e": {"O115": -1.11, "H116": 0.63, "Mo118": 2.52, "O119": -0.92}, "gap_eV": {"r²SCAN+rVV10": 2.42, "HSE06-D3(BJ)": 3.32}, "dipole_e_Å": 0.01}, {"state": "the path's end", "is": "a minimum", "energy_eV": -1.22, "lengths_Å": {"H116–O119": 0.97, "Mo118–O115": 1.85, "O115–H116": 3.41}, "bonded_neighbours_Å": {"O115": "Mo118 1.85, Ti100 1.88", "H116": "O119 0.97", "Mo118": "O120 1.66, O115 1.85, O119 1.86, O71 2.33, Br121 2.48, Br122 2.73", "O119": "H116 0.97, Mo118 1.86"}, "bader_charges_e": {"O115": -0.99, "H116": 0.62, "Mo118": 2.58, "O119": -1.06, "sum over the atoms from the gas": -0.16}, "gap_eV": {"r²SCAN+rVV10": 2.07, "HSE06-D3(BJ)": 2.97}, "dipole_e_Å": -0.2, "other_bonds_since_the_reactants": "O71–Mo118 and Ti100–Br122 formed"}], "notes_on_the_results": {"doubts": ["Its saddle is DFT's version of a proposed path's top, and wasn't joined to the reactants and the product, so a higher one may lie on the way."]}}], "rates": {"about": "Rates are by transition-state theory, from each named method's energies on r²SCAN+rVV10's structures, with a value for each temperature. The spread is the range of the methods' logarithms. rev-vdW-DF2 and optB88-vdW are close kin, so their agreement shows little. Gases are ideal, with their translation, rigid rotation, symmetry number and spin. Calculated vibrations are r²SCAN+rVV10's harmonic ones, of the whole molecule and of the surface's light atoms that it engages. A small imaginary one counts as real, and any under 50 cm⁻¹ is raised to that. Estimated vibrations come from a rule of ours, which turns a gas's rigid motions into soft vibrations and is fitted to calculated ones, so their prefactors are only typical ones. On 919 calculated states, most of them outside that fit, it misses the free energy's thermal part by 12% on average (about 13-fold in a rate at 280 °C), and by far more with bulky ligands, so it's shifted to match a like calculated state where there is one. Every site is taken to cover 0.2 nm², to match the calculated one, to ignore its neighbours and to trap each molecule that strikes it while it's empty. Desorption follows from that by detailed balance. “At once” marks a constant over kT/h, about 10¹³ s⁻¹, where this theory fails and no spread is given. A reaction's rate is how fast an unreacted site is converted for good, if that were its only reaction. A product can fall back until its by-product leaves, or until a further step uses it up, which is assumed to take a second. Only the time that a site spends unreacted is counted, so a rate can exceed that step's. The rate includes the wait for a molecule, so it can't exceed the collisions, and methods that all reach that limit may still differ on the barrier. Tunnelling, other conformers and a weakly bound molecule's free gliding are left out, so the spread isn't the whole error. These are single steps on an ideal face, and not rates of growth.", "celsius": [150, 250, 350, 450], "gas_pressure_Pa": 10, "log10_collisions_with_a_site_per_second": [4.2, 4.1, 4.1, 4.1], "the_whole_molecule": {"vibrations": "calculated", "entropy_of_adsorption_J_per_mol_K_at_250_C_and_1_bar": -203, "desorption": {"log10_prefactor_per_second_at_250_C": 18.5, "arrhenius_activation_energy_eV_at_250_C": {"r²SCAN+rVV10": 1.29, "rev-vdW-DF2": 0.89, "optB88-vdW": 1.09, "HSE06-D3(BJ)": 1.21, "ωB97M-V": 1.26}, "log10_rate_constant_per_second": {"r²SCAN+rVV10": [3.2, 6.1, 8.1, 9.5], "rev-vdW-DF2": [7.9, 10.0, 11.3, 12.3], "optB88-vdW": [5.5, 8.0, 9.7, 10.9], "HSE06-D3(BJ)": [4.1, 6.9, 8.7, 10.1], "ωB97M-V": [3.4, 6.4, 8.3, 9.7], "spread": [4.7, 3.9, 3.2, 2.8]}}, "log10_share_of_sites_taken_if_it_did_not_react": {"r²SCAN+rVV10": [0.0, -2.0, -4.0, -5.5], "rev-vdW-DF2": [-3.7, -5.8, -7.2, -8.2], "optB88-vdW": [-1.4, -3.9, -5.6, -6.8], "HSE06-D3(BJ)": [-0.3, -2.8, -4.6, -6.0], "ωB97M-V": [-0.1, -2.2, -4.2, -5.6], "spread": [3.7, 3.8, 3.2, 2.7]}}, "reactions": [{"equation": "O–H* + MoO₂Br₂ → O–MoO₂Br* + HBr", "vibrations": "calculated", "over_its_transition_state_from_the_bound_molecule": {"log10_prefactor_per_second_at_250_C": 13.3, "arrhenius_activation_energy_eV_at_250_C": {"r²SCAN+rVV10": 0.45, "rev-vdW-DF2": 0.31, "optB88-vdW": 0.34, "HSE06-D3(BJ)": 0.13, "ωB97M-V": 0.48}, "log10_rate_constant_per_second": {"r²SCAN+rVV10": [7.9, 8.9, 9.6, 10.1], "rev-vdW-DF2": [9.6, 10.3, 10.8, 11.1], "optB88-vdW": [9.3, 10.1, 10.6, 11.0], "HSE06-D3(BJ)": [11.8, 12.1, 12.3, 12.4], "ωB97M-V": [7.5, 8.6, 9.4, 9.9], "spread": [4.3, 3.5, 2.9, 2.5]}}, "log10_reverse_rate_constant_per_second": {"r²SCAN+rVV10": [10.8, 11.1, 11.2, 11.4], "rev-vdW-DF2": [10.5, 10.8, 11.0, 11.2], "optB88-vdW": [10.1, 10.5, 10.8, 11.0], "HSE06-D3(BJ)": [10.4, 10.8, 11.0, 11.1], "ωB97M-V": [9.2, 9.8, 10.2, 10.4], "spread": [1.6, 1.3, 1.0, 1.0]}, "desorption_of_its_by_product": {"log10_prefactor_per_second_at_250_C": 15.1, "arrhenius_activation_energy_eV_at_250_C": {"r²SCAN+rVV10": 0.39, "rev-vdW-DF2": 0.3, "optB88-vdW": 0.41, "HSE06-D3(BJ)": 0.42, "ωB97M-V": 0.38}, "log10_rate_constant_per_second": {"r²SCAN+rVV10": [10.5, 11.4, 12.0, 12.4], "rev-vdW-DF2": [11.6, 12.3, 12.7, 13.0], "optB88-vdW": [10.2, 11.2, 11.8, 12.2], "HSE06-D3(BJ)": [10.1, 11.1, 11.7, 12.2], "ωB97M-V": [10.6, 11.5, 12.1, 12.5], "spread": [1.5, 1.2, 1.0, 0.8]}}, "log10_chance_that_a_colliding_molecule_reacts_before_it_leaves": {"r²SCAN+rVV10": [0.0, 0.0, 0.0, -0.1], "rev-vdW-DF2": [0.0, -0.2, -0.6, -1.2], "optB88-vdW": [0.0, 0.0, -0.1, -0.3], "HSE06-D3(BJ)": [0.0, 0.0, 0.0, 0.0], "ωB97M-V": [0.0, 0.0, 0.0, -0.2], "spread": [0.0, 0.2, 0.6, 1.2]}, "log10_rate_per_site_per_second_if_it_were_the_only_reaction": {"r²SCAN+rVV10": [4.2, 4.1, 4.1, 4.0], "rev-vdW-DF2": [4.2, 4.0, 3.4, 2.9], "optB88-vdW": [4.2, 4.1, 4.0, 3.8], "HSE06-D3(BJ)": [4.2, 4.1, 4.1, 4.1], "ωB97M-V": [4.2, 4.1, 4.1, 3.9], "spread": [0.0, 0.1, 0.7, 1.2]}}, {"equation": "MoO₂Br₂ → MoO₂Br* + Br*", "note": "By r²SCAN+rVV10 at 150 °C its product mostly falls back, so its rate rests on the assumed further step, and would be higher if that is quicker.", "vibrations": "calculated and estimated", "over_its_transition_state_from_the_bound_molecule": {"log10_prefactor_per_second_at_250_C": 13.3, "log10_rate_constant_per_second": {"r²SCAN+rVV10": [9.4, 10.1, 10.7, 11.0], "rev-vdW-DF2": [10.5, 11.0, 11.4, 11.7], "optB88-vdW": [10.5, 11.0, 11.4, 11.7], "HSE06-D3(BJ)": ["at once", "at once", "at once", "at once"], "ωB97M-V": [9.8, 10.5, 10.9, 11.2]}}, "log10_rate_per_site_per_second_if_it_were_the_only_reaction": {"r²SCAN+rVV10": [-1.5, -3.2, -5.0, -6.2], "rev-vdW-DF2": [-4.5, -6.4, -7.7, -8.6], "optB88-vdW": [-1.9, -4.3, -5.9, -7.0], "HSE06-D3(BJ)": [3.0, 0.0, -2.3, -4.0], "ωB97M-V": [-0.6, -2.6, -4.5, -5.9], "spread": [7.5, 6.4, 5.4, 4.6]}}, {"equation": "O–H* + MoO₂Br₂ → O–MoOBr₂(OH)*", "note": "An approximate top stands in for its transition state, so its rate is rough. By r²SCAN+rVV10 at 150 °C its product mostly falls back, so its rate rests on the assumed further step, and would be higher if that is quicker.", "vibrations": "calculated and estimated", "over_its_transition_state_from_the_bound_molecule": {"log10_prefactor_per_second_at_250_C": 12.9, "log10_rate_constant_per_second": {"r²SCAN+rVV10": [2.1, 4.2, 5.6, 6.6], "rev-vdW-DF2": [4.1, 5.8, 6.9, 7.8], "optB88-vdW": [3.6, 5.3, 6.5, 7.4], "HSE06-D3(BJ)": [4.5, 6.1, 7.2, 8.0], "ωB97M-V": [0.3, 2.7, 4.4, 5.5], "spread": [4.2, 3.4, 2.8, 2.5]}}, "log10_rate_per_site_per_second_if_it_were_the_only_reaction": {"r²SCAN+rVV10": [-0.6, -2.4, -4.3, -5.7], "rev-vdW-DF2": [-3.1, -5.2, -6.7, -7.8], "optB88-vdW": [-0.9, -3.5, -5.2, -6.5], "HSE06-D3(BJ)": [1.6, -1.2, -3.3, -4.9], "ωB97M-V": [-1.2, -3.1, -4.9, -6.2], "spread": [4.7, 4.0, 3.4, 2.9]}}]}, "notes_on_the_results": {"doubts": ["This is one patch of 1.5 nm² of one glass, whose sites differ from each other and from other patches'. It has a hollow about 5 Å deep. In r²SCAN+rVV10 its three water molecules gain 1.35, 1.05 and 0.44 eV in turn, so the last is too weakly bound to stay even in moist air, and the second would probably desorb in a hot, dry reactor.", "D3's coefficients for Mo switch near these structures, by a step of about 0.09 eV for each such atom, so HSE06-D3(BJ)'s values are less sure."]}, "run_times": ["placing of the adsorbate's starts, by geometry alone: 3 s on 4 vCPUs (Intel Xeon).", "relaxations with a learned potential, and not DFT, 2 runs (122 atoms): 2 to 57 s each on one shared H100.", "anneals by molecular dynamics, and relaxations with a learned potential, and not DFT, 4 runs (120 to 122 atoms): 30 to 58 s each on one shared H100.", "search for poses with the learned potential PET-MAD-S 1.6.0 and D3 (122 atoms): 1,331 s on 16 vCPUs (AMD EPYC).", "r²SCAN+rVV10 relaxation, with the learned potential PET-MAD choosing the steps, 13 runs (117 to 122 atoms): 47 to 326 s each on 16 vCPUs (AMD EPYC, Intel Xeon).", "r²SCAN+rVV10 single point, with a search for lower electronic states, 18 runs (117 to 122 atoms): 97 to 826 s each on 16 vCPUs (AMD EPYC, Intel Xeon).", "r²SCAN+rVV10 relaxation of a molecule in the DFT code, with the learned potential PET-MAD choosing the steps, 2 runs (2 to 5 atoms): 19 to 21 s each on 8 vCPUs (AMD EPYC, Intel Xeon).", "r²SCAN+rVV10 single point of a molecule in the DFT code, with a search for lower electronic states, 2 runs (2 to 5 atoms): 28 to 58 s each on 8 vCPUs (Intel Xeon).", "search for the step's paths with the learned potential PET-MAD and D3(BJ), 3 runs (122 atoms): 2,424 to 4,237 s each on 32 vCPUs (AMD EPYC, Intel Xeon).", "first guesses at the step's saddles with the learned potential PET-MAD and D3(BJ), 3 runs (122 atoms): 333 to 450 s each on 16 vCPUs (AMD EPYC, Intel Xeon).", "searches for saddles and their ends with a learned potential, and not DFT, 9 runs (122 atoms): 10 to 233 s each on one shared H100.", "turning groups about their bonds, with no energies, 3 runs: 2 to 3 s each on 4 vCPUs (AMD EPYC).", "checks of the proposed structures with the learned potential PET-MAD and D3(BJ), 3 runs (122 atoms): 436 to 2,059 s each on 8 vCPUs (AMD EPYC).", "r²SCAN+rVV10 search for saddles and their ends in the DFT code, with the learned potential PET-MAD choosing the steps, 3 runs (122 atoms): 1,437 to 4,601 s each on 32 vCPUs (Intel Xeon).", "rev-vdW-DF2 single point of a molecule in the DFT code, with a search for lower electronic states, 2 runs (2 to 5 atoms): 19 to 26 s each on 8 vCPUs (AMD EPYC, Intel Xeon).", "optB88-vdW single point of a molecule in the DFT code, with a search for lower electronic states, 2 runs (2 to 5 atoms): 20 to 45 s each on 8 vCPUs (Intel Xeon).", "HSE06-D3(BJ) single point of a molecule in the DFT code, with a search for lower electronic states, 2 runs (2 to 5 atoms): 15 to 53 s each on 8 vCPUs (Intel Xeon).", "ωB97M-V single point of a molecule in the DFT code, with a search for lower electronic states, 2 runs (2 to 5 atoms): 46 to 70 s each on 8 vCPUs (AMD EPYC, Intel Xeon).", "rev-vdW-DF2 single point, with a search for lower electronic states, 3 runs (117 to 122 atoms): 44 to 90 s each on 16 vCPUs (AMD EPYC, Intel Xeon).", "optB88-vdW single point, with a search for lower electronic states, 3 runs (117 to 122 atoms): 42 to 246 s each on 16 vCPUs (AMD EPYC, Intel Xeon).", "HSE06-D3(BJ) single point, with a search for lower electronic states (117 atoms): 24 s on one H200.", "ωB97M-V single point, with a search for lower electronic states (117 atoms): 45 s on one H200.", "rev-vdW-DF2 single points on 3 structures in the DFT code, with a search for lower electronic states, 2 runs (122 atoms): 170 to 570 s each on 16 vCPUs (AMD EPYC, Intel Xeon).", "optB88-vdW single points on 3 structures in the DFT code, with a search for lower electronic states, 2 runs (122 atoms): 187 to 189 s each on 16 vCPUs (AMD EPYC).", "HSE06-D3(BJ) single points on 3 structures in the DFT code, with a search for lower electronic states, 2 runs (122 atoms): 1,274 to 2,150 s each on 16 vCPUs (AMD EPYC, Intel Xeon).", "ωB97M-V single points on 3 structures in the DFT code, with a search for lower electronic states, 2 runs (122 atoms): 5,445 to 7,814 s each on 16 vCPUs (Intel Xeon).", "rev-vdW-DF2 single points on 4 structures in the DFT code, with a search for lower electronic states (122 atoms): 286 s on 16 vCPUs (AMD EPYC).", "optB88-vdW single points on 4 structures in the DFT code, with a search for lower electronic states (122 atoms): 699 s on 16 vCPUs (Intel Xeon).", "HSE06-D3(BJ) single points on 4 structures in the DFT code, with a search for lower electronic states (122 atoms): 4,373 s on 16 vCPUs (Intel Xeon).", "ωB97M-V single points on 4 structures in the DFT code, with a search for lower electronic states (122 atoms): 12,821 s on 16 vCPUs (Intel Xeon).", "r²SCAN+rVV10 force constants by finite differences in the DFT code, 12 runs (117 to 122 atoms): 206 to 2,287 s each on 16 vCPUs (AMD EPYC, Intel Xeon).", "r²SCAN+rVV10 force constants by finite differences in the DFT code, 2 runs (2 to 5 atoms): 104 to 117 s each on 8 vCPUs (AMD EPYC, Intel Xeon).", "HSE06-D3(BJ) single point, with a search for lower electronic states, 2 runs (122 atoms): 429 to 566 s each on 16 vCPUs (AMD EPYC, Intel Xeon).", "ωB97M-V single point, with a search for lower electronic states, 2 runs (122 atoms): 2,171 to 4,901 s each on 16 vCPUs (Intel Xeon)."]}